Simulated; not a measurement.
{"formula": "Cu2CdGeTeSe3", "space_group": "Cm", "property": "point defect", "of": {"defect": "Ge vacancy"}, "method": {"name": "HSE06 supercell at one k-point, with the atoms held where r²SCAN+rVV10 left them after a search in PBEsol, and corrected for its size", "program": "VASP 6.6.1, with our DFT code for the band gap and the permittivities, and pydefect 0.10.1 for the correction"}, "notes": ["At a charge of −2 or above, the vacancy's holes can bond the anions around it in many ways. So further starting structures brought those anions together, or moved one towards the empty site. The most promising new structures, if any, were also relaxed in r²SCAN+rVV10, and count where it finds them clearly lower. A still lower one isn't ruled out.", "The remaining notes are on the crystal's structure and ground state.", "The ground state's two gaps alone don't show whether spin–orbit coupling has inverted the bands.", "r²SCAN+rVV10 puts Cu's and Ag's filled d levels too high, so such a compound's gap is typically 0.6 to 1.1 eV too narrow, and can close."], "caution": "Some of these results are doubtful; see the notes after them.", "values": {"host_band_gap_eV": 0.8}, "structure": {"cell": {"a": 8.29, "b": 8.259, "c": 6.937, "beta": 125.91}, "sites": [["Cu", "4b", 0, 0.2365, 0], ["Cd", "2a", 0.4921, 0, 0.4749], ["Ge", "2a", 0.978, 0, 0.4824], ["Te", "2a", 0.3632, 0, 0.7678], ["Se", "2a", 0.8868, 0, 0.7536], ["Se", "4b", 0.3545, 0.2704, 0.2157]], "relaxed_in": "r²SCAN+rVV10", "starting_structure": "a calculated one from the Open Quantum Materials Database"}, "ground_state": {"method": "r²SCAN+rVV10", "program": "our DFT code", "energy_above_hull_meV_per_atom": 17, "magnetic_order": "none"}, "notes_on_the_results": {"notes": ["Charges from +2 to −4 were calculated, in a supercell of 48 atoms whose images lie 10.8 Å apart. There, at one mean-value k-point, away from Γ, VASP relaxed 43 defect structures with PBEsol, and then, with r²SCAN+rVV10, the best at each charge that the defect held. A relaxation stops, often at its first step in the second functional, once it is predicted to gain under 4 meV more in the first or 8 meV in the second, and that gain is counted. One that runs out of steps may have up to 50 meV left. The size correction (after Kumagai and Oba) uses a static permittivity of 12.7 to 13.5 by axis, from our DFT code's perturbation theory with r²SCAN. That functional gives this crystal a direct gap of only 0.16 eV, so the permittivity is a rough one, from a coarse k-mesh that avoids the points of high symmetry.", "VASP then ran HSE06 on six of the defect's structures and on the perfect cell, with the atoms held. Those are the states that were stable in r²SCAN or might become so, and the hybrid hasn't tested any other charge. The valence-band top is the perfect cell's highest level, moved by r²SCAN's step from its k-point to the true top, and the gap of 0.8 eV is HSE06's by our DFT code. These values leave out spin–orbit coupling, which narrows the ground state's gap by 0.07 eV.", "As the Fermi level rises through the gap, the defect's charge seems to go from +2 to −1. (+2/−1) isn't settled: at a charge of 0, a further electron may well be held like the one before it, but this method can't show by how much. The charge of −1 may not be stable at all, since the state at a charge of 0 may lie lower.", "Counting from the valence-band top, the study from r²SCAN+rVV10's energies, in the same gap, has (+2/−1) unsettled at 0.24 eV; (−1/−2) at 0.60 eV. Not all of that study's levels are settled.", "At a charge of −1, with one unpaired electron and 42% of the atoms' spin on one Se and one Cu, its 3 nearest Se (at first 2.41 Å away) move by up to 0.7 Å inwards, and its nearest Te (at first 2.59 Å away) moves about 0.45 Å inwards, and one Se and one Te have formed a bond of 2.79 Å. At a charge of +2, one Te atom nearby moves 2.3 Å, into the empty site, and then has 3 Se at 2.60 to 2.64 Å.", "These further numbers aren't settled. By HSE06's own states, at +2, +1, 0, −1, −2 and −3, (+2/−1) lies 0.35 eV below the conduction-band bottom, and (+1/0) lies 0.01 eV inside the conduction band.", "At a charge of +2 it has in effect become Te on Ge's site beside a vacancy of Te. No barrier to that change was calculated, so a plain vacancy may persist, with other levels. Only the nearest neighbours are listed, so longer bonds may be left out."], "on_the_method": {"known_error": "This sort of defect wasn't checked systematically, but donors' levels deeper than 0.1 eV were 0.3 eV from measured ones on average, and anion vacancies' 0.5 eV."}}, "run_times": {"this_property": ["Our DFT code, r²SCAN single point, 2 runs (8 atoms): 12 s (60 k-points) and 26 s (200 k-points) on 4 vCPUs (AMD EPYC).", "Our DFT code, r²SCAN single point with band energies (8 atoms, 128 k-points, bands at 172 k-points): 19 s on 16 vCPUs (AMD EPYC).", "Our DFT code, r²SCAN single point with band energies (8 atoms, 128 k-points, bands at 15 k-points): 20 s on 4 vCPUs (AMD EPYC).", "Our DFT code, HSE06 single point with band energies, 2 runs (8 atoms, 75 k-points): 2.6 min (bands at 5 k-points) and 2.8 min (bands at 3 k-points) on 16 vCPUs (AMD EPYC).", "Our DFT code, HSE06 single point (8 atoms, 75 k-points): 73 s on 16 vCPUs (AMD EPYC).", "Our DFT code, r²SCAN single point with band energies (8 atoms, 100 k-points, bands at 4 k-points): 16 s on 4 vCPUs (AMD EPYC).", "Our DFT code, r²SCAN DFPT permittivity and Born charges with their ground state (8 atoms, 45 k-points): 3.2 min on 16 vCPUs (AMD EPYC).", "Our DFT code, r²SCAN DFPT Γ-point phonons with their ground state (8 atoms, 45 k-points): 16 min on 16 vCPUs (AMD EPYC).", "pydefect, finite-size charge corrections, 44 runs: 2 to 4 s each on 4 vCPUs (AMD EPYC), summing to 1.9 min.", "Its runs, timed or not, include those on the perfect crystal, and the semilocal search for the defect's structures."]}}